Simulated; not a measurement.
{"formula": "Mg3Te2Se", "space_group": "Cc", "property": "band gap under pressure", "method": {"name": "r²SCAN+rVV10, from cells of slightly less and more volume with the shape and atoms relaxed, at 0 K", "program": "dft", "known_error": "In our tests of r²SCAN on nine mostly stiff crystals without moments, the gap's dE/d ln V was on average 1.0 eV from the measured one and its dE/dP 7 meV per GPa, though a soft crystal's error per GPa can be many times that."}, "notes": ["The slopes leave out spin–orbit coupling, which can change them.", "The remaining notes are on the crystal's structure and ground state.", "The gap in r²SCAN+rVV10 is typically 20 to 30% too narrow, by our tests.", "With spin–orbit coupling a gap in r²SCAN+rVV10 is usually too narrow, so it needn't be nearer the real one than the gap without."], "values": {"gap_slope_with_pressure_meV_per_GPa": 105, "gap_slope_with_log_volume_eV": -4.46, "least_direct_gap_slope_with_log_volume_eV": -4.46, "hydrostatic_bulk_modulus_GPa": 42.3}, "structure": {"cell": {"a": 7.672, "b": 13.301, "c": 7.658, "beta": 109.33}, "sites": [["Mg", "4a", 0, 0.0735, 0], ["Mg", "4a", 0.0055, 0.239, 0.5225], ["Mg", "4a", 0.0302, 0.416, 0.023], ["Te", "4a", 0.3851, 0.0843, 0.1393], ["Te", "4a", 0.3874, 0.254, 0.6392], ["Se", "4a", 0.3868, 0.4202, 0.1406]], "relaxed_in": "r²SCAN+rVV10", "starting_structure": "a calculated one from the Alexandria database"}, "ground_state": {"method": "r²SCAN+rVV10", "program": "dft", "energy_above_hull_meV_per_atom": 18, "band_gap_eV": 2.94, "band_gap_with_spin_orbit_eV": 2.75, "magnetic_order": "none"}, "notes_on_the_results": {"notes": ["With 2% less and more volume (steps of 0.02 in ln V), and the shape and atoms relaxed, the pressure changes by +0.88 and −0.81 GPa, which is a bulk modulus of 42.3 GPa. Each 1% of volume changes a by 0.33%, b by 0.34% and c by 0.33%, and the angles too.", "The r²SCAN+rVV10 gap changes by +90 meV when squeezed and by −88 meV when stretched, so dE/d ln V is −4.46 eV and dE/dP is 105.4 meV per GPa.", "The gap stays direct, so the least direct gap has nearly the same slope."]}, "run_times": {"this_property": ["r²SCAN+rVV10 relaxation in a fixed cell, 7 runs (12 atoms, 5×5×5 k-mesh): from 16 s (1 step) to 54 s (3 steps) on 16 vCPUs, summing to 3.4 min.", "r²SCAN+rVV10 single point with band energies, 3 runs (12 atoms, 3×3×3 k-mesh, bands at 43 k-points): 10 to 12 s each on 16 vCPUs (AMD EPYC), summing to 33 s.", "Together these used 63 vCPU-minutes."]}}